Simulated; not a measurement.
{"formula": "FeRhAl2", "space_group": "P4/mmm", "property": "optical response and colour of a metal", "method": {"name": "r²SCAN", "program": "dft", "known_error": "In our tests on 21 metals, its reflectance near 633 nm missed the measured one by 4 percentage points in the median, but by 19 to 28 in copper, TiN and AuAl₂, and in an earlier test by 38 in VN."}, "notes": ["The spectrum is that of independent particles, without local fields or spin–orbit coupling. The free electrons' damping isn't calculated, but taken as 0.1 eV. The transitions between bands are smeared by 0.1 eV, and their lifetimes, which would smooth peaks and dips, are left out.", "A reflectance is a flat surface's at normal incidence, and the colour is that of its mirror reflection in daylight. They and ε are means over polarisations. The film is free-standing and has that mean ε, and the sunlight is AM1.5G. The sphere is far smaller than the wavelength, and a value for a range is a mean over photon energy.", "These are the figures of the magnetic order that is given, and can change much with that order. The plasma energy and colour can be far off if the moments are false.", "The lowest plasmon is taken as the first energy at which ε₁ rises through zero with an ε₂ under 2, or under 5 if that zero is sharp. The strongest peak of energy loss can lie far higher. Over 8 eV ε₁ often grazes zero, so the plasmon can be many eV wide, and another zero could have counted. Its energy hasn't been tested against measurement.", "The remaining notes are on the crystal's structure and ground state.", "r²SCAN puts the magnetic metals Cr, Fe and Co too low in energy beside many of their compounds, so one that has been made can seem unstable, most of all where that element is among its competing phases.", "r²SCAN can give a metal moments that are too large, or that the real one lacks, and can choose the wrong order."], "structure": {"cell": {"a": 2.884, "c": 6.221}, "sites": [["Fe", "1a", 0, 0, 0], ["Rh", "1b", 0, 0, 0.5], ["Al", "2h", 0.5, 0.5, 0.2508]], "relaxed_in": "r²SCAN", "starting_structure": "a calculated one from the Alexandria database"}, "values": {"unscreened_plasma_energy_of_free_electrons_eV": 2.97, "least_unscreened_plasma_energy_over_polarisations_eV": 2.77, "polarisation_of_plasmon_and_onset": "along c", "lowest_plasmon_eV": 19.5, "interband_onset_eV": null, "reflectance_percent": {"450 nm": 45, "550 nm": 47, "633 nm": 54, "650 nm": 56}, "permittivity_at_633_nm": {"ε1": -2.5, "ε2": 17}, "interband_ε2": {"0.5 eV": 11, "0.75 eV": 31, "1 eV": 34, "1.25 eV": 37, "1.5 eV": 33, "2 eV": 16, "3 eV": 12, "5 eV": 9.0}, "plasmonic_quality_−ε1/ε2_at_633_nm": 0.14, "colour_CIELAB": {"L*": 75, "a*": 3, "b*": 4, "C*": 5}, "sunlight_absorbed_by_an_opaque_piece_percent": 46, "daylight_through_a_10_nm_film_percent": 29, "width_of_hyperbolic_range_eV": 0.0, "absorption_of_a_small_sphere_in_water_um2_per_um3": {"400 to 700 nm": 17, "700 to 1350 nm": 4.0}, "mean_interband_ε2_from_800_to_2500_nm": 31}, "ground_state": {"method": "r²SCAN", "program": "dft", "energy_above_hull_meV_per_atom": 35, "magnetic_order": "antiferromagnetic"}, "notes_on_the_results": {"notes": ["The free electrons' plasma energy is 2.97 eV (2.8 across c and 3.3 along c). The plasmon is given for light polarised along c, where the crystal conducts best. That polarisation's ε₁ first rises through zero at 0.45 eV, but with an ε₂ of 18 that is too damped to count as a plasmon. The lowest zero that is sharp, or has little loss, is the plasmon at 19.50 eV.", "Up to 8 eV, the mean ε₂ of the transitions between bands has local peaks of 38 at 1.3 eV, 10 at 5.2 eV and 8.7 at 6.2 eV. For light polarised along c, the ε₂ of the transitions between bands is already over 1 at 0.3 eV, the lowest energy that is looked at, so no onset is given. A clear window, in which it stays under 1 just above the plasmon, is looked for only where the plasmon lies under 5 eV.", "At 633 nm, depending on the polarisation, it reflects 52% across c and 59% along c, a contrast of 7 points.", "Between 0.5 and 5 eV, a small sphere of it in water absorbs with its most prominent peak at 4.28 eV, where its cross-section for each volume is 43 μm² per μm³ and ε is −0.41 + 6.6i for the polarisation that absorbs most. The sphere's plasmon needs ε₁ near −3.5 and a small ε₂.", "From 3.06 eV to 4.36 eV, ε₁ is negative for one polarisation and positive for another, and that is the widest of several such stretches. But to count as hyperbolic it has to be larger in size than ε₂ in both, and no such range is 0.05 eV wide. Within that stretch it comes nearest at 3.88 eV, where ε is 3.6 + 8.2i across c and −2.2 + 8.5i along c."]}, "run_times": {"this_property": ["r²SCAN single point with independent-particle optics (8 atoms, 810 k-points, 405-point k-mesh for the optics, 94 bands, k·p interpolation between the k-points, spin-polarised): 81 s on 4 vCPUs (AMD EPYC)."]}}